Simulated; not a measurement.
{"material": "amorphous SiO₂/largely crystalline HfO₂ with an oxide layer of 50% Bi and 50% Ge", "family": "dipole layers between amorphous silica and largely crystalline hafnia", "design": {"dopant": "Ge", "codopant": "Bi", "share": 50}, "added_cations_1e14_per_cm2": {"Bi": 3.63, "Ge": 3.63}, "method": "Learned potentials made this structure. NEP89 quenched the two films, and PET-MAD relaxed them, and then, with every mass set to 25 u, melted the middle of the stack at 5000 K, held it at 3200 K for 4.5 ps, cooled it to 1400 K in 9 ps and then to 100 K, and relaxed it. r²SCAN at 500 eV (PAW, Γ point, dipole correction) then relaxed it for up to 12 steps, towards 0.12 eV/Å. Atoms tagged 0 stayed where the potentials put them, and those tagged 2 moved as one body. The undoped stacks' and crystalline oxides' values were calculated beforehand in the DFT code, with the same PAW files. A threshold shift is the vacuum step of a blank, which is the same stack with a layer of HfO₂, less this stack's.", "check_against_measurements": "This method missed its check: for six elements, differences between mean shifts were 0.32 V off, where 0.25 was allowed and predicting no change gives 0.44. That supports a large change's direction, and not its size. The other quantities are unchecked. No measured shift was compared for Bi. No measured shift was compared for Ge.", "limits": "There is no silicon channel, gate metal or fixed charge, and the layer was put at the interface by hand. The potentials have no explicit long-range electrostatics. PET-MAD's energies favour large dipoles more than r²SCAN's do, so it probably exaggerates differences between layers. The slab's free faces can set its gap. The melt's height is fixed by an assumed volume for each oxide, which the added thickness mostly repeats.", "note": "This is one small glass. Its step scatters from glass to glass by 0.6 to 1.2 V, depending on the layer, so only the mean of many is a prediction. A state's shares are as the DFT code divides it among the atoms, and another division would give other shares.", "zero_of_the_shifts": "The blank only adds HfO₂ to HfO₂, which should shift nothing, yet its vacuum step lies 0.26 ± 0.05 V from that of the stack with no layer, for an unknown cause. So the zero of these shifts is unsure by about that much, and those from the blank were mostly more negative than the measured ones.", "threshold_shift_of_all_cells_V": {"mean": -0.493, "standard_error": 0.067, "cells": 128, "mean_from_the_stack_with_no_layer": -0.228}, "r2SCAN": {"vacuum_step_hafnia_less_silica_eV": 0.486, "slab_gap_eV": 2.035, "highest_filled_state_shares": {"O": 0.94, "Si": 0.0, "Hf": 0.06, "Bi": 0.0, "Ge": 0.0}, "lowest_empty_state_shares": {"O": 0.41, "Si": 0.01, "Hf": 0.01, "Bi": 0.54, "Ge": 0.03}, "threshold_shift_V": -2.161, "largest_force_left_eV_per_angstrom": 0.097, "dopants": {"Bi": {"effective_coordination_number": 3.71, "oxygen_bond_angstrom": 2.198, "share_of_its_oxygens_on_Si": 0.27, "share_of_its_oxygens_on_Hf": 0.67}, "Ge": {"effective_coordination_number": 4.16, "oxygen_bond_angstrom": 1.77, "share_of_its_oxygens_on_Si": 0.33, "share_of_its_oxygens_on_Hf": 0.4}}, "Si_O_Si_bridges": 43, "oxygens_on_one_Si": 10, "O_O_bonds": 0}, "structure_from_the_learned_potentials": {"cell_angstrom": [10.5, 10.5, 30.0], "elements": "O O O Si O O O Si Si Si O O O O Si O O O O O O O O O O Si Si O O O Si Si O Si O O Si O O O Si Si Si O Si O O Si O O O O O O O O Si O Si O O Si Si O Si O Si Si O Si O O O Hf O O Hf O O Hf O O O Hf O O Hf Hf Hf O O Hf Hf O O O Hf Hf O O O O O O O Hf O Hf Hf Hf O O O O O O O Hf O O Hf O O Hf O Hf O O O Hf Hf O Hf O O O O O O O O Hf Hf O Bi Bi Bi O O Ge Ge Bi O O O O O O O O O O Ge O O Ge", "tags": "1001110110101101100000101001101011100010000010100111001000101100001101112212211111121222211122112122221221111212122211112211211111112121122221211111111111111111111111", "positions_angstrom": [[7.928, 10.048, 12.157], [8.244, 7.063, 5.422], [1.873, 1.411, 7.241], [0.804, 1.868, 12.209], [3.353, 3.979, 10.674], [2.368, 6.338, 10.433], [1.326, 9.439, 7.51], [6.541, 6.042, 10.987], [9.766, 2.607, 9.844], [7.905, 9.722, 8.717], [7.424, 2.246, 12.432], [9.821, 8.393, 6.7], [0.783, 4.837, 14.866], [1.91, 0.721, 11.941], [4.308, 3.884, 6.63], [0.063, 2.281, 15.458], [5.756, 3.151, 10.473], [9.495, 9.501, 9.047], [7.973, 9.884, 5.506], [5.726, 4.216, 5.907], [7.394, 2.097, 5.774], [3.8, 10.243, 7.735], [9.878, 1.287, 12.754], [7.485, 3.846, 7.823], [7.306, 5.852, 9.569], [7.238, 3.66, 6.21], [0.405, 1.994, 6.99], [0.534, 2.669, 10.836], [6.976, 4.858, 12.04], [1.698, 5.361, 7.977], [2.267, 8.873, 14.134], [2.68, 9.256, 8.358], [4.928, 6.08, 10.956], [1.731, 9.687, 11.403], [8.738, 1.475, 10.414], [7.784, 0.582, 7.836], [1.443, 4.853, 6.446], [3.001, 4.612, 5.936], [3.107, 5.498, 12.867], [8.394, 4.509, 5.432], [8.338, 4.94, 8.681], [3.43, 1.327, 7.63], [1.965, 6.646, 8.916], [0.536, 7.417, 8.973], [6.754, 9.142, 11.441], [4.382, 4.26, 8.234], [9.219, 4.134, 9.769], [0.031, 8.687, 8.103], [7.431, 8.528, 7.678], [2.399, 9.597, 9.934], [1.208, 9.911, 14.738], [2.417, 8.718, 12.506], [0.649, 3.451, 6.353], [0.347, 5.81, 5.643], [6.819, 9.644, 9.914], [4.195, 2.248, 6.543], [9.213, 5.822, 5.958], [9.158, 5.789, 7.585], [6.267, 3.325, 12.048], [9.852, 1.128, 6.11], [9.149, 7.286, 14.252], [1.21, 3.205, 14.871], [8.248, 0.815, 6.282], [3.086, 7.684, 8.297], [8.273, 8.459, 6.263], [10.147, 2.132, 8.386], [3.44, 5.474, 11.277], [4.371, 3.321, 9.6], [3.798, 1.894, 9.103], [8.466, 1.102, 11.98], [0.18, 9.294, 11.473], [7.07, 7.522, 11.504], [9.31, 1.076, 22.302], [5.386, 9.912, 23.003], [0.326, 6.216, 18.336], [4.112, 2.77, 24.201], [5.586, 6.233, 22.691], [9.222, 3.764, 19.242], [9.622, 8.01, 21.972], [0.729, 4.662, 19.475], [2.711, 5.208, 19.802], [6.725, 4.096, 19.084], [0.717, 2.582, 20.682], [3.006, 7.795, 23.947], [4.124, 0.985, 16.415], [1.218, 4.446, 22.508], [5.48, 2.7, 22.66], [7.94, 1.033, 23.839], [0.548, 6.442, 22.49], [5.138, 3.224, 13.163], [5.184, 2.575, 20.618], [5.304, 0.611, 20.012], [2.766, 4.449, 23.81], [3.567, 9.75, 24.396], [8.908, 3.747, 22.011], [7.412, 6.846, 21.548], [0.147, 2.644, 22.768], [0.896, 1.239, 19.26], [6.185, 8.181, 23.492], [7.034, 6.02, 24.188], [3.972, 4.353, 22.165], [6.5, 4.418, 22.284], [2.007, 8.692, 18.527], [8.9, 9.554, 23.801], [1.311, 8.39, 23.038], [8.112, 2.462, 18.262], [10.11, 8.852, 17.124], [6.956, 8.084, 19.707], [8.099, 4.982, 20.57], [8.161, 7.654, 23.362], [9.686, 1.212, 17.993], [9.308, 2.703, 24.32], [6.929, 8.353, 17.435], [1.635, 2.779, 24.373], [1.736, 6.204, 24.252], [1.29, 0.787, 22.832], [6.027, 9.42, 21.016], [0.119, 8.046, 19.111], [0.416, 10.079, 20.266], [8.726, 10.148, 15.348], [10.397, 9.883, 22.239], [4.039, 7.823, 22.289], [7.777, 3.749, 16.7], [3.36, 9.845, 17.6], [6.323, 0.09, 24.578], [3.098, 2.443, 17.449], [7.776, 6.302, 18.926], [3.293, 1.026, 19.104], [6.795, 1.154, 18.908], [4.57, 4.36, 19.968], [8.542, 8.36, 16.067], [1.63, 0.579, 17.304], [8.072, 4.346, 23.686], [4.309, 3.724, 18.117], [6.603, 0.972, 22.274], [1.31, 7.313, 20.7], [9.968, 5.65, 20.797], [6.833, 2.785, 24.169], [9.464, 6.079, 23.698], [3.989, 0.974, 22.325], [4.191, 6.061, 24.21], [10.448, 0.316, 16.138], [2.865, 1.169, 23.971], [5.694, 5.866, 16.911], [9.618, 7.593, 12.075], [4.108, 1.592, 14.247], [8.878, 5.134, 14.766], [5.391, 9.254, 12.277], [3.989, 8.102, 16.72], [1.632, 5.96, 13.684], [7.198, 5.218, 17.624], [3.278, 7.438, 20.038], [4.87, 9.453, 18.845], [0.402, 6.001, 12.47], [3.747, 9.446, 14.518], [5.323, 6.185, 20.417], [1.375, 3.119, 18.228], [1.442, 2.879, 13.283], [1.954, 7.354, 14.656], [8.707, 8.71, 19.537], [2.673, 3.139, 15.532], [5.956, 0.503, 14.319], [5.445, 9.387, 14.054], [6.249, 8.064, 14.906], [8.325, 6.207, 16.398], [5.586, 7.576, 16.571]]}, "structure_after_r2SCAN": {"cell_angstrom": [10.5, 10.5, 30.0], "elements": "O O O Si O O O Si Si Si O O O O Si O O O O O O O O O O Si Si O O O Si Si O Si O O Si O O O Si Si Si O Si O O Si O O O O O O O O Si O Si O O Si Si O Si O Si Si O Si O O O Hf O O Hf O O Hf O O O Hf O O Hf Hf Hf O O Hf Hf O O O Hf Hf O O O O O O O Hf O Hf Hf Hf O O O O O O O Hf O O Hf O O Hf O Hf O O O Hf Hf O Hf O O O O O O O O Hf Hf O Bi Bi Bi O O Ge Ge Bi O O O O O O O O O O Ge O O Ge", "tags": "1001110110101101100000101001101011100010000010100111001000101100001101112212211111121222211122112122221221111212122211112211211111112121122221211111111111111111111111", "positions_angstrom": [[8.084, 10.098, 12.158], [8.244, 7.063, 5.422], [1.873, 1.411, 7.241], [0.933, 2.03, 12.207], [3.45, 4.016, 10.71], [2.421, 6.331, 10.41], [1.326, 9.439, 7.51], [6.621, 6.12, 10.933], [9.832, 2.646, 9.852], [7.905, 9.722, 8.717], [7.542, 2.319, 12.372], [9.821, 8.393, 6.7], [1.139, 5.084, 14.871], [2.026, 0.896, 11.852], [4.308, 3.884, 6.63], [0.395, 2.636, 15.52], [5.818, 3.138, 10.433], [9.495, 9.501, 9.047], [7.973, 9.884, 5.506], [5.726, 4.216, 5.907], [7.394, 2.097, 5.774], [3.8, 10.243, 7.735], [10.016, 1.433, 12.778], [7.485, 3.846, 7.823], [7.333, 5.916, 9.495], [7.238, 3.66, 6.21], [0.405, 1.994, 6.99], [0.604, 2.81, 10.825], [7.077, 4.914, 11.929], [1.698, 5.361, 7.977], [2.58, 9.14, 14.179], [2.68, 9.256, 8.358], [5.01, 6.155, 10.863], [1.881, 9.83, 11.432], [8.876, 1.47, 10.431], [7.784, 0.582, 7.836], [1.443, 4.853, 6.446], [3.001, 4.612, 5.936], [3.308, 5.683, 12.847], [8.394, 4.509, 5.432], [8.338, 4.94, 8.681], [3.43, 1.327, 7.63], [1.965, 6.646, 8.916], [0.536, 7.417, 8.973], [6.883, 9.196, 11.461], [4.382, 4.26, 8.234], [9.219, 4.145, 9.763], [0.031, 8.687, 8.103], [7.431, 8.528, 7.678], [2.451, 9.632, 9.928], [1.589, 10.25, 14.75], [2.694, 8.982, 12.547], [0.649, 3.451, 6.353], [0.347, 5.81, 5.643], [6.859, 9.71, 9.937], [4.195, 2.248, 6.543], [9.213, 5.822, 5.958], [9.158, 5.789, 7.585], [6.39, 3.394, 11.985], [9.852, 1.128, 6.11], [9.602, 7.641, 14.356], [1.566, 3.457, 14.837], [8.248, 0.815, 6.282], [3.086, 7.684, 8.297], [8.273, 8.459, 6.263], [10.147, 2.132, 8.386], [3.547, 5.539, 11.25], [4.408, 3.317, 9.606], [3.798, 1.894, 9.103], [8.609, 1.169, 12.009], [0.347, 9.405, 11.558], [7.179, 7.577, 11.454], [10.057, 1.568, 22.338], [6.133, 10.405, 23.038], [1.044, 6.685, 18.369], [4.859, 3.262, 24.236], [6.332, 6.726, 22.726], [9.889, 4.229, 19.262], [10.361, 8.503, 21.975], [1.441, 5.125, 19.485], [3.422, 5.694, 19.792], [7.391, 4.538, 19.13], [1.434, 3.079, 20.683], [3.752, 8.288, 23.982], [4.681, 1.424, 16.349], [1.965, 4.938, 22.543], [6.226, 3.192, 22.696], [8.686, 1.526, 23.874], [1.295, 6.935, 22.526], [5.293, 3.369, 13.135], [5.842, 3.054, 20.647], [5.928, 1.104, 20.053], [3.512, 4.941, 23.845], [4.313, 10.243, 24.431], [9.673, 4.249, 22.05], [8.134, 7.344, 21.573], [0.894, 3.136, 22.803], [1.606, 1.701, 19.299], [6.932, 8.674, 23.527], [7.781, 6.513, 24.223], [4.719, 4.846, 22.2], [7.247, 4.911, 22.319], [2.623, 9.183, 18.58], [9.646, 10.047, 23.836], [2.058, 8.883, 23.073], [8.78, 2.883, 18.324], [10.713, 9.242, 17.198], [7.646, 8.53, 19.793], [8.836, 5.452, 20.626], [8.908, 8.147, 23.397], [10.319, 1.625, 18.092], [10.055, 3.195, 24.355], [7.506, 8.716, 17.483], [2.382, 3.271, 24.408], [2.483, 6.697, 24.287], [2.037, 1.28, 22.867], [6.681, 9.917, 21.011], [0.786, 8.474, 19.228], [1.117, 10.55, 20.304], [9.208, 10.509, 15.488], [11.144, 10.376, 22.274], [4.786, 8.316, 22.324], [8.397, 4.15, 16.725], [3.936, 10.294, 17.598], [7.07, 0.582, 24.613], [3.685, 2.933, 17.396], [8.474, 6.758, 18.997], [3.826, 1.553, 19.062], [7.462, 1.611, 18.981], [5.268, 4.826, 19.97], [9.145, 8.708, 16.164], [2.218, 1.028, 17.254], [8.819, 4.839, 23.721], [4.944, 4.135, 18.12], [7.35, 1.464, 22.309], [2.072, 7.783, 20.753], [10.686, 6.165, 20.798], [7.58, 3.278, 24.204], [10.211, 6.572, 23.733], [4.736, 1.466, 22.36], [4.938, 6.554, 24.245], [10.946, 0.673, 16.272], [3.612, 1.662, 24.006], [6.365, 6.216, 16.958], [9.758, 7.765, 12.238], [4.367, 1.741, 14.228], [9.286, 5.299, 14.96], [5.564, 9.317, 12.348], [4.578, 8.444, 16.9], [1.891, 6.254, 13.694], [7.862, 5.655, 17.738], [4.007, 7.914, 20.037], [5.457, 10.056, 18.826], [0.645, 6.246, 12.508], [4.076, 9.602, 14.642], [6.036, 6.665, 20.408], [1.99, 3.604, 18.188], [1.619, 3.05, 13.249], [2.247, 7.62, 14.686], [9.366, 9.193, 19.564], [3.064, 3.405, 15.415], [6.261, 0.691, 14.227], [5.758, 9.565, 14.103], [6.677, 8.316, 14.935], [9.03, 6.545, 16.537], [6.16, 7.921, 16.648]]}, "run_times": ["melt and quench of 2 cells with the learned potential PET-MAD, 64 runs (166 atoms): 2,166 to 7,622 s each on 4 vCPUs (AMD EPYC, Intel Xeon).", "r²SCAN relaxation, 128 runs (166 atoms): 136 to 1,329 s each on 16 vCPUs (AMD EPYC, Intel Xeon).", "HSE06 single point, 4 runs (166 atoms): 404 to 640 s each on 16 vCPUs (AMD EPYC, Intel Xeon)."]}